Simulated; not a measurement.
{"step": "CCHCHCC* → CHCHCC* + C*", "face": "CoAl(110)", "about": "Part of a network of reactions for the thermal atomic layer deposition of CoAl on itself. The slab was cut from the crystal at rev-vdW-DF2's lattice (a = 2.839 Å), and is 6.2 Å thick, with its lowest 50% of atoms held and Al and Co outermost. It's the face that NiAl and RhAl have lowest in rev-vdW-DF2, and its surface energy is 5% above that of CoAl's own lowest, (210), at the middle of the film's range of chemical potentials. In rev-vdW-DF2's tests of this slab with Cl, CO and an adatom, a finer k-mesh than the energies' moved an energy of adsorption by up to 0.02 eV (0.8%), a wider cell (where the site was the same) by 0.006 eV (0.3%), and more held layers by 0.04 eV (1.9%), where the percentages are of those energies' mean size. The clean slab has no moment in rev-vdW-DF2, but r²SCAN+rVV10 has a magnetic state that is 41 meV an atom lower, which isn't used.", "method": "Plane-wave PAW DFT in our DFT code. rev-vdW-DF2 made the structures and vibrations, from starts that learned potentials proposed, and r²SCAN+rVV10, optB88-vdW and RPBE are single points on those structures. optB88-vdW is close kin to rev-vdW-DF2, so their agreement shows little, and RPBE has no dispersion, so it binds large fragments too weakly. A star marks what is adsorbed. Each fragment is alone in its cell on a clean face, where a film that grows is crowded and rough. Energies are electronic, with no zero-point energy unless they say so. The slab is Al32Co32, with its lowest 32 atoms held, in a cell of 0.91 nm² by 22.5 Å, with a dipole correction. Its k-mesh is 2×2 shifted for structures and 3×3 shifted for energies, which are extrapolated from a Gaussian smearing of 0.2 eV. Each energy had a search for lower electronic states. rev-vdW-DF2's also tested for a magnet, and the other methods have spin only where it found one. Wavenumbers are with the slab held still, so by the reduced mass the stretch of a bond to one of its atoms is too low, by up to about half where that atom is much the lighter. Reactants and products are each at their lowest found, and apart, from runs that aren't among those timed here. Atoms count as bonded within 1.22 times the sum of their covalent radii plus 0.1 Å, and hollows of different stacking aren't told apart.", "search": "The learned potential PET-MAD began 18 scans and 40 guesses with the bonds half made, and refined the lowest, which it also tried at 24 other places. Another learned potential climbed from 32 copies of the lowest tops. DFT tried 1 of the lowest paths, and a lower one may exist. Moves between sites and conformers are taken to be faster than the step. One calculator jumped between all these structures, which is the likely cause of any warning on its trajectory's energy.", "known_errors": ["Against 15 barriers of small molecules on Ru, Rh, Ir and NiAl, derived from measurements (three are those of functionals that match molecular beams, one of them RPBE), the mean absolute error was 0.41 eV (46% of the mean size) in rev-vdW-DF2, 0.50 (55%) in r²SCAN+rVV10, 0.35 (39%) in optB88-vdW and 0.16 (18%) in RPBE. On average rev-vdW-DF2 put the 7 from the gas 0.56 eV (77%) too low, the 5 splittings on the surface 0.29 eV (31%) too low and the 3 recombinations 0.28 eV (22%) too high. In rev-vdW-DF2, 29 differences between them of over 0.2 eV (0.87 on average) were 58% off, and 86% had the right sign. So rev-vdW-DF2 missed our pass mark (0.2 eV and 25%, with differences under 50% off and 85% right in sign). RPBE met it. Trends between faces are barely tested. No measured case had a halogen, a precursor or a large ligand, or was on Mo or a silicide.", "A random 162 steps were searched again on PET-MAD alone, about three times as hard and from another seed. In rev-vdW-DF2 its top was over 0.1 eV lower (about 14% of a typical barrier) in 24, and that much higher in 11. Only 10 of the lower ones were converged saddles that lead to the products, and those were at most 0.5 eV lower.", "As a test of the program alone, VASP made r²SCAN+rVV10 single points on the same structures for 1099 steps of smaller fragments without spin. Its barriers differed from our DFT code's by a mean 0.004 eV (0.6% of their mean size), and by at most 0.03."], "outcome": "The top is a saddle that was converged on DFT's forces, with a negative curvature along its mode. DFT relaxations from its two sides gave the structures before and after it. Those could stop at 0.05 eV/Å, so either may be a shelf and no true minimum.", "top_above_the_reactants_eV": {"rev-vdW-DF2": 1.64, "r²SCAN+rVV10": 1.57, "optB88-vdW": 1.69, "RPBE": 1.89, "range": "0.32 eV, 19% of their mean size (0.12 eV without RPBE)"}, "reaction_energy_eV": {"rev-vdW-DF2": 0.51, "r²SCAN+rVV10": 0.36, "optB88-vdW": 0.54, "RPBE": 0.81, "range": "0.45 eV, 81% of their mean size (0.18 eV without RPBE)", "signs": "agree"}, "rates": {"about": "By transition-state theory, at kT/h over the highest in free energy of the top and the two sides, with no tunnelling, diffusion or count of equivalent paths. Where two fragments meet, a constant is per site, and is to be multiplied by both coverages. The adsorbate's atoms vibrate harmonically on a rigid slab, with imaginary modes and those under 50 cm⁻¹ raised to that, which understates the entropy of what is loosely bound.", "°C": [200, 300, 400], "forward": {"rev-vdW-DF2_zero_point_change_to_the_top_eV": -0.05, "rev-vdW-DF2_prefactor_over_the_top_at_300_°C_per_s": "1.0e+12", "log10_rate_constant_per_s": {"rev-vdW-DF2": [-4.9, -1.9, 0.1], "r²SCAN+rVV10": [-4.2, -1.3, 0.7], "optB88-vdW": [-5.4, -2.4, -0.2], "RPBE": [-7.6, -4.2, -1.8], "range": [3.4, 2.9, 2.5], "range_without_RPBE": [1.2, 1.1, 0.9]}}, "backward": {"rev-vdW-DF2_zero_point_change_to_the_top_eV": -0.02, "rev-vdW-DF2_prefactor_over_the_top_at_300_°C_per_s": "4.2e+12", "log10_rate_constant_per_s": {"rev-vdW-DF2": [0.8, 2.9, 4.4], "r²SCAN+rVV10": [-0.1, 2.1, 3.7], "optB88-vdW": [0.6, 2.7, 4.2], "RPBE": [1.2, 3.3, 4.7], "range": [1.3, 1.2, 1.0], "range_without_RPBE": [0.9, 0.8, 0.7]}}}, "in_rev-vdW-DF2": {"apart": {"CCHCHCC*": "C to 2 Al and 2 Co (×2); C to 1 Co", "C*": "C to 3 Al and 2 Co", "CHCHCC*": "C to 1 Al and 2 Co; C to 1 Co; C to 1 Al and 1 Co"}, "along_the_path": {"before": {"eV_against_the_top_on_the_structures_mesh": -1.32, "parting_C5–C7_Å": 1.41, "bonded": "C to 1 Al and 2 Co; C to 1 Al; C to 2 Al and 2 Co"}, "top": {"eV_against_the_top_on_the_structures_mesh": 0.0, "parting_C5–C7_Å": 1.96, "bonded": "C to 1 Al and 2 Co; C to 1 Al and 1 Co; C to 1 Co; C to 2 Al and 2 Co"}, "after": {"eV_against_the_top_on_the_structures_mesh": -0.79, "parting_C5–C7_Å": 2.92, "bonded": "C to 1 Al and 2 Co; C to 1 Al and 1 Co (×2); C to 3 Al and 2 Co"}}, "at_the_top": {"bonds_to_the_slab_Å": {"C1–Co(s)": [1.8, 2.08], "C1–Al(s)": [2.15], "C2–Co(s)": [2.13], "C2–Al(s)": [2.19], "C5–Co(s)": [1.97], "C7–Co(s)": [1.76, 1.77], "C7–Al(s)": [2.1, 2.11]}, "own_bonds_Å": {"C1–C2": 1.31, "C2–C3": 1.43, "C3–H4": 1.1, "C3–C5": 1.38, "C5–H6": 1.09}, "bader_charge_e": -2.5, "bader_charges_e": {"C1": -0.6, "C2": -0.53, "C3": 0.01, "H4": 0.06, "C5": -0.18, "H6": 0.04, "C7": -1.32}, "work_function_eV": {"clean": 5.0, "with_it": 4.53}, "d_band_centre_of_the_bonded_atoms_when_clean_eV": -0.72, "largest_move_of_a_slab_atom_Å": 0.31, "wavenumbers_cm-1": "353i 179 221 266 328 342 406 429 497 519 650 712 763 894 936 1120 1237 1393 1642 3020 3050", "structure_Å": "C1 0.00 0.00 1.17; C2 0.03 -1.24 1.60; C3 0.71 -2.20 2.42; H4 0.56 -2.17 3.50; C5 1.58 -3.12 1.87; H6 2.12 -3.77 2.57; C7 2.78 -2.27 0.58; Al(s) 1.25 -1.07 -0.21; Co(s) 0.24 1.21 -0.14; Co(s) -1.27 -1.08 -0.08; Co(s) 1.81 -3.61 -0.02; Al(s) 4.45 -3.41 -0.02; Co(s) 3.72 -0.91 -0.05"}}, "run_times": ["a search for a fragment's poses with the learned potential PET-MAD (71 atoms): 584 s on 16 vCPUs (AMD EPYC).", "a search for a step's saddles with the learned potential PET-MAD (71 atoms): 386 s on 16 vCPUs (AMD EPYC).", "rev-vdW-DF2 search for a saddle and its ends in our DFT code, with the learned potential PET-MAD choosing the steps (71 atoms): 551 s on 16 vCPUs (AMD EPYC).", "rev-vdW-DF2 relaxation of a slab in our DFT code (64 atoms): 17 s on 16 vCPUs (AMD EPYC).", "rev-vdW-DF2 single point on a slab in our DFT code, with a search for lower electronic states, 3 runs (64 to 71 atoms): 11 to 388 s each on 16 vCPUs (AMD EPYC).", "r²SCAN+rVV10 single point on a slab in our DFT code, with a search for lower electronic states, 2 runs (64 to 71 atoms): 62 to 100 s each on 16 vCPUs (AMD EPYC).", "optB88-vdW single point on a slab in our DFT code, with a search for lower electronic states, 2 runs (64 to 71 atoms): 23 to 39 s each on 16 vCPUs (AMD EPYC).", "RPBE single point on a slab in our DFT code, with a search for lower electronic states, 2 runs (64 to 71 atoms): 15 to 36 s each on 16 vCPUs (AMD EPYC).", "searches for saddles and their ends with a learned potential, and not DFT (71 atoms): 21 s on one shared H100.", "rev-vdW-DF2 force constants of an adsorbate by finite differences in our DFT code, 2 runs (71 atoms): 251 to 411 s each on 16 vCPUs (AMD EPYC)."]}